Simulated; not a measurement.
{"material": "monolayer WSSe (S side down) on TiTe₂", "family": "contacts to monolayer semiconductors", "design": {"channel": "S-down-WSSe", "contact": "TiTe2", "face": null}, "system": "monolayer WSSe (S side down) on TiTe₂", "channel": "WSSe (S side down)", "contact": "TiTe₂", "contact_structure": "1T", "contact_face": "(0001)", "method": "One unstrained sheet on a slab of the contact, relaxed in r²SCAN+rVV10 by our DFT code, with 0.1 eV of Gaussian smearing, from a structure that the learned potential PET-MAD had chosen and relaxed. The free sheet's HSE06 band edges, with spin–orbit shifts from r²SCAN in VASP, are placed by the electrostatic potential at the sheet's innermost atoms. The values are the cells' weighted mean.", "check_against_measurements": {"summary": "Against published spectra of 18 monolayers on clean conductors (such as those of Bruix et al.), hole barriers were 0.20 eV off (root mean square, and 0.64 at worst), and the change from one channel to another 0.13 eV off, while three monolayer transistors' electron barriers (Xing et al. and Liu et al.) were 0.16 to 0.63 eV under the calculated ones. The change from one contact to another is much less sure: in those spectra it was 0.23 eV off, no better than predicting no change (0.20), and in devices, mostly of thicker flakes that were calculated as one sheet, it was 0.34 eV off against 0.42, a gain that rests on one laboratory's series, with only 5 of 14 large calculated changes measured at half their size or more. One more measured contact gave no result, as its relaxation didn't settle. A later comparison, with one spectrum each of MoSSe, WSSe, PtTe₂, phosphorene, arsenene and PbI₂ (such as that of Sakano et al.), was worse: their hole barriers were 0.38 eV off (0.73 for phosphorene), and a change of channel 0.41 eV, against 0.73 for predicting none. Beyond those, only the dichalcogenides of Mo and W, PtSe₂, InSe and GaSe were compared. The other properties, the metallic compounds and most of the other contacts weren't.", "properties": {"electron barrier": {"bar": "missed, with an error of 0.23 eV in a change of contact in spectra, against 0.20 for predicting no change, though it met the bar in devices and, over all the spectra, for a change of channel", "least_change_taken_as_resolved": "0.45 eV"}, "hole barrier": {"bar": "missed, with an error of 0.23 eV in a change of contact in spectra, against 0.20 for predicting no change, though it met the bar in devices and, over all the spectra, for a change of channel", "least_change_taken_as_resolved": "0.45 eV"}}, "failed": {"a barrier's change between two contacts, against spectra": "an error in a change of 0.23 eV, against a bar of 0.40 and 0.20 for predicting no change, though it beat that against devices"}}, "limits": "This is an ideal, clean and static contact to an undoped sheet, unlike a metal that is evaporated straight onto one. The free sheet's edges are moved rigidly, which leaves out the contact's screening of the gap and the mixing of their states. Barriers read from transistors can be far lower. Only pure Fe, Co and Ni have spin, and no charge density wave is looked for, though a contact's free top layer can relax into one. The sheet can shift one thin slab's work function by up to about 0.3 eV.", "notes": ["its edges are moved with the potential at its middle, so once carriers enter a band that lies on one side, the barriers can be off by about 0.3 eV"], "definitions": "The electron barrier is the sheet's conduction edge less the Fermi level, and the hole barrier the Fermi level less its valence edge. The spacing is between the two facing planes of atoms. The work of separation parts the two without letting either relax.", "free_sheet": {"structure": "Janus 2H", "lattice_A": [3.233, 3.233], "ionisation_energy_eV": 5.964, "electron_affinity_eV": 4.034}, "values": {"electron_barrier_eV": 0.959, "hole_barrier_eV": 0.971, "work_function_of_slab_underside_eV": 5.027, "vacuum_level_change_on_adding_sheet_eV": -0.739, "rigid_work_of_separation_J_per_m2": 0.273, "spacing_between_outer_planes_A": 3.539}, "cells": [{"contact_thickness": "2 layers", "contact_strains": [-0.0134, -0.0134], "area_A2": 36.21, "weight": 0.667, "values": {"electron_barrier_eV": 0.918, "hole_barrier_eV": 1.012, "work_function_of_slab_underside_eV": 4.977, "vacuum_level_change_on_adding_sheet_eV": -0.73, "rigid_work_of_separation_J_per_m2": 0.276, "spacing_between_outer_planes_A": 3.545}, "largest_force_eV_per_A": 0.008, "structure_from_learned_potential": {"cell_A": [[6.466, 0.0, 0.0], [-3.233, 5.6, 0.0], [0.0, 0.0, 31.092]], "symbols": ["W", "S", "Se", "W", "S", "Se", "W", "S", "Se", "W", "S", "Se", "Te", "Te", "Te", "Ti", "Ti", "Ti", "Te", "Te", "Te", "Te", "Te", "Te", "Ti", "Ti", "Ti", "Te", "Te", "Te"], "positions_A": [[3.851, 3.052, 22.395], [3.856, 4.916, 20.872], [3.851, 4.92, 24.091], [2.235, 5.856, 22.394], [2.236, 7.719, 20.86], [2.234, 7.721, 24.092], [7.08, 3.057, 22.394], [7.088, 4.926, 20.865], [7.085, 4.923, 24.091], [5.468, 5.855, 22.395], [5.462, 7.722, 20.87], [5.466, 7.722, 24.091], [-0.006, 0.001, 17.304], [3.242, 1.857, 17.307], [0.0, 3.726, 17.311], [1.086, 1.856, 15.578], [-2.148, 3.723, 15.58], [1.082, 5.584, 15.569], [5.39, 1.863, 13.835], [2.159, 3.726, 13.834], [2.154, -0.005, 13.834], [0.0, 0.0, 10.476], [3.233, 1.867, 10.476], [0.0, 3.733, 10.476], [1.078, 1.867, 8.741], [-2.155, 3.733, 8.741], [1.078, 5.6, 8.741], [5.388, 1.867, 7.0], [2.155, 3.733, 7.0], [2.155, 0.0, 7.0]]}, "structure_after_dft": {"cell_A": [[6.466, 0.0, 0.0], [-3.233, 5.6, 0.0], [0.0, 0.0, 31.092]], "symbols": ["W", "S", "Se", "W", "S", "Se", "W", "S", "Se", "W", "S", "Se", "Te", "Te", "Te", "Ti", "Ti", "Ti", "Te", "Te", "Te", "Te", "Te", "Te", "Ti", "Ti", "Ti", "Te", "Te", "Te"], "positions_A": [[3.852, 3.053, 22.347], [3.859, 4.917, 20.822], [3.855, 4.921, 24.045], [2.24, 5.857, 22.346], [2.236, 7.722, 20.811], [2.237, 7.723, 24.044], [7.082, 3.06, 22.346], [7.09, 4.93, 20.816], [7.088, 4.926, 24.045], [5.471, 5.858, 22.348], [5.461, 7.726, 20.82], [5.466, 7.725, 24.045], [-0.008, 0.003, 17.269], [3.241, 1.858, 17.271], [-0.001, 3.726, 17.277], [1.079, 1.864, 15.548], [-2.155, 3.73, 15.551], [1.075, 5.593, 15.541], [5.388, 1.864, 13.832], [2.156, 3.728, 13.831], [2.153, -0.004, 13.831], [0.0, 0.0, 10.545], [3.233, 1.867, 10.545], [0.0, 3.733, 10.545], [1.078, 1.867, 8.834], [-2.155, 3.733, 8.834], [1.078, 5.6, 8.834], [5.388, 1.867, 7.102], [2.155, 3.733, 7.102], [2.155, 0.0, 7.102]]}}, {"contact_thickness": "2 layers", "contact_strains": [0.0268, 0.0268], "area_A2": 117.67, "weight": 0.333, "values": {"electron_barrier_eV": 1.04, "hole_barrier_eV": 0.89, "work_function_of_slab_underside_eV": 5.128, "vacuum_level_change_on_adding_sheet_eV": -0.758, "rigid_work_of_separation_J_per_m2": 0.265, "spacing_between_outer_planes_A": 3.528}, "largest_force_eV_per_A": 0.025, "structure_from_learned_potential": {"cell_A": [[-3.233, 11.199, 0.0], [-8.082, -8.4, 0.0], [0.0, 0.0, 30.642]], "symbols": ["W", "S", "Se", "W", "S", "Se", "W", "S", "Se", "W", "S", "Se", "W", "S", "Se", "W", "S", "Se", "W", "S", "Se", "W", "S", "Se", "W", "S", "Se", "W", "S", "Se", "W", "S", "Se", "W", "S", "Se", "W", "S", "Se", "Te", "Te", "Te", "Te", "Te", "Te", "Te", "Te", "Te", "Ti", "Ti", "Ti", "Ti", "Ti", "Ti", "Ti", "Ti", "Ti", "Te", "Te", "Te", "Te", "Te", "Te", "Te", "Te", "Te", "Te", "Te", "Te", "Te", "Te", "Te", "Te", "Te", "Te", "Ti", "Ti", "Ti", "Ti", "Ti", "Ti", "Ti", "Ti", "Ti", "Te", "Te", "Te", "Te", "Te", "Te", "Te", "Te", "Te"], "positions_A": [[-16.471, -4.165, 21.936], [-16.471, -2.292, 20.424], [-16.468, -2.301, 23.642], [-18.09, -1.367, 21.951], [-18.092, 0.492, 20.424], [-18.094, 0.505, 23.642], [-19.71, 1.432, 21.936], [-19.706, 3.293, 20.399], [-19.709, 3.304, 23.625], [-14.856, -1.361, 21.941], [-14.866, 0.504, 20.412], [-14.854, 0.507, 23.634], [-16.478, 1.436, 21.94], [-16.479, 3.295, 20.399], [-16.475, 3.307, 23.628], [-18.093, 4.234, 21.927], [-18.088, 6.105, 20.399], [-18.085, 6.1, 23.626], [-13.241, 1.436, 21.926], [-13.237, 3.301, 20.397], [-13.242, 3.3, 23.624], [-14.859, 4.233, 21.924], [-14.852, 6.099, 20.394], [-14.859, 6.098, 23.624], [-16.472, 7.035, 21.926], [-16.477, 8.907, 20.401], [-16.468, 8.9, 23.627], [-10.008, 1.434, 21.923], [-9.997, 3.305, 20.401], [-10.006, 3.296, 23.628], [-11.621, 4.231, 21.932], [-11.612, 6.098, 20.416], [-11.628, 6.095, 23.637], [-13.24, 7.03, 21.932], [-13.237, 8.892, 20.403], [-13.245, 8.9, 23.628], [-14.857, 9.835, 21.926], [-14.858, 11.701, 20.392], [-14.856, 11.702, 23.621], [-2.151, 7.48, 16.891], [-4.85, 4.664, 16.9], [-1.086, 3.75, 16.886], [-7.544, 1.865, 16.898], [-3.758, 0.934, 16.899], [-0.006, -0.002, 16.891], [-6.449, -1.855, 16.874], [-5.91, 8.391, 16.884], [-8.63, 5.589, 16.876], [-2.706, 5.291, 15.236], [-5.384, 2.47, 15.245], [-1.611, 1.556, 15.235], [-8.077, -0.319, 15.231], [-4.287, -1.254, 15.233], [-3.767, 9.012, 15.226], [-7.008, -4.048, 15.235], [-6.47, 6.198, 15.236], [-9.165, 3.397, 15.233], [-8.622, -2.488, 13.563], [-3.234, 3.112, 13.568], [-7.541, -6.223, 13.563], [-5.917, 0.311, 13.565], [-2.147, -0.618, 13.557], [-9.693, 1.241, 13.553], [-4.844, -3.425, 13.565], [-4.312, 6.84, 13.558], [-7.0, 4.034, 13.566], [-2.155, 7.466, 10.334], [-4.85, 4.666, 10.334], [-1.078, 3.733, 10.334], [-7.544, 1.867, 10.334], [-3.772, 0.933, 10.334], [0.0, 0.0, 10.334], [-6.466, -1.867, 10.334], [-5.927, 8.4, 10.334], [-8.621, 5.6, 10.334], [-2.694, 5.289, 8.668], [-5.388, 2.489, 8.668], [-1.616, 1.556, 8.668], [-8.082, -0.311, 8.668], [-4.311, -1.244, 8.668], [-3.772, 9.022, 8.668], [-7.005, -4.044, 8.668], [-6.466, 6.222, 8.668], [-9.16, 3.422, 8.668], [-8.621, -2.489, 7.0], [-3.233, 3.111, 7.0], [-7.544, -6.222, 7.0], [-5.927, 0.311, 7.0], [-2.155, -0.622, 7.0], [-9.699, 1.244, 7.0], [-4.85, -3.422, 7.0], [-4.311, 6.844, 7.0], [-7.005, 4.044, 7.0]]}, "structure_after_dft": {"cell_A": [[-3.233, 11.199, 0.0], [-8.082, -8.4, 0.0], [0.0, 0.0, 30.642]], "symbols": ["W", "S", "Se", "W", "S", "Se", "W", "S", "Se", "W", "S", "Se", "W", "S", "Se", "W", "S", "Se", "W", "S", "Se", "W", "S", "Se", "W", "S", "Se", "W", "S", "Se", "W", "S", "Se", "W", "S", "Se", "W", "S", "Se", "Te", "Te", "Te", "Te", "Te", "Te", "Te", "Te", "Te", "Ti", "Ti", "Ti", "Ti", "Ti", "Ti", "Ti", "Ti", "Ti", "Te", "Te", "Te", "Te", "Te", "Te", "Te", "Te", "Te", "Te", "Te", "Te", "Te", "Te", "Te", "Te", "Te", "Te", "Ti", "Ti", "Ti", "Ti", "Ti", "Ti", "Ti", "Ti", "Ti", "Te", "Te", "Te", "Te", "Te", "Te", "Te", "Te", "Te"], "positions_A": [[-16.468, -4.161, 21.938], [-16.471, -2.286, 20.427], [-16.465, -2.301, 23.649], [-18.087, -1.367, 21.959], [-18.092, 0.491, 20.428], [-18.094, 0.506, 23.65], [-19.708, 1.432, 21.939], [-19.707, 3.293, 20.396], [-19.708, 3.306, 23.626], [-14.854, -1.359, 21.945], [-14.87, 0.505, 20.413], [-14.852, 0.509, 23.639], [-16.478, 1.436, 21.945], [-16.482, 3.294, 20.398], [-16.475, 3.311, 23.628], [-18.092, 4.237, 21.925], [-18.09, 6.11, 20.394], [-18.082, 6.102, 23.625], [-13.241, 1.436, 21.928], [-13.237, 3.301, 20.393], [-13.243, 3.301, 23.624], [-14.858, 4.233, 21.922], [-14.851, 6.1, 20.389], [-14.858, 6.098, 23.622], [-16.469, 7.038, 21.923], [-16.477, 8.912, 20.399], [-16.464, 8.9, 23.628], [-10.006, 1.435, 21.923], [-9.997, 3.309, 20.401], [-10.004, 3.297, 23.63], [-11.62, 4.231, 21.934], [-11.608, 6.099, 20.417], [-11.629, 6.093, 23.642], [-13.236, 7.029, 21.932], [-13.234, 8.892, 20.401], [-13.244, 8.898, 23.63], [-14.854, 9.835, 21.925], [-14.859, 11.702, 20.39], [-14.854, 11.702, 23.622], [-2.156, 7.476, 16.879], [-4.851, 4.659, 16.886], [-1.09, 3.742, 16.873], [-7.543, 1.861, 16.883], [-3.76, 0.935, 16.886], [-0.004, -0.007, 16.879], [-6.455, -1.857, 16.862], [-5.91, 8.391, 16.872], [-8.627, 5.583, 16.863], [-2.7, 5.289, 15.217], [-5.387, 2.479, 15.221], [-1.615, 1.551, 15.217], [-8.083, -0.314, 15.214], [-4.299, -1.25, 15.219], [-3.769, 9.015, 15.206], [-7.008, -4.048, 15.223], [-6.465, 6.21, 15.22], [-9.165, 3.407, 15.214], [-8.622, -2.489, 13.566], [-3.234, 3.112, 13.569], [-7.543, -6.222, 13.566], [-5.921, 0.31, 13.568], [-2.151, -0.619, 13.561], [-9.696, 1.241, 13.555], [-4.846, -3.424, 13.57], [-4.312, 6.841, 13.561], [-7.002, 4.038, 13.568], [-2.155, 7.466, 10.33], [-4.85, 4.666, 10.33], [-1.078, 3.733, 10.33], [-7.544, 1.867, 10.33], [-3.772, 0.933, 10.33], [0.0, 0.0, 10.33], [-6.466, -1.867, 10.33], [-5.927, 8.4, 10.33], [-8.621, 5.6, 10.33], [-2.694, 5.289, 8.684], [-5.388, 2.489, 8.684], [-1.616, 1.556, 8.684], [-8.082, -0.311, 8.684], [-4.311, -1.244, 8.684], [-3.772, 9.022, 8.684], [-7.005, -4.044, 8.684], [-6.466, 6.222, 8.684], [-9.16, 3.422, 8.684], [-8.621, -2.489, 7.018], [-3.233, 3.111, 7.018], [-7.544, -6.222, 7.018], [-5.927, 0.311, 7.018], [-2.155, -0.622, 7.018], [-9.699, 1.244, 7.018], [-4.85, -3.422, 7.018], [-4.311, 6.844, 7.018], [-7.005, 4.044, 7.018]]}}], "notes_on_the_results": {"notes": ["the sheet is polar, so its ionisation energy and affinity are those of the side that faces the contact; on the free sheet's far side the vacuum level differs from that side's by −0.71 eV, in r²SCAN"]}, "run_times": ["starting structure from the learned potential PET-MAD, 2 runs (30 to 93 atoms): 22 to 39 s each on 16 vCPUs (AMD EPYC).", "r²SCAN+rVV10 relaxation in our DFT code, 2 runs (30 to 93 atoms): 535 to 1,335 s each on 16 vCPUs (Intel Xeon).", "r²SCAN+rVV10 single point in our DFT code (30 atoms): 305 s on 16 vCPUs (Intel Xeon).", "r²SCAN+rVV10 single points on the whole and its two parts in our DFT code, 2 runs (30 to 93 atoms): 166 to 356 s each on 16 vCPUs (Intel Xeon).", "r²SCAN+rVV10 single point in our DFT code (93 atoms): 152 s on 60 vCPUs (Intel Xeon)."]}